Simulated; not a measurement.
{"formula": "LaAu2GaGe", "space_group": "P4/nmm", "property": "Mössbauer parameters", "of": {"nucleus": "197Au"}, "method": {"name": "r²SCAN", "program": "dft", "known_error": "Those of linear gold(I) were 11 to 38% too small, and those of square-planar gold(III) up to 1.9 mm/s off, most of all where the measured one is near zero."}, "notes": ["Spin–orbit coupling is left out, which can move the gradients at and beside Au. In our tests it moved some heavy elements' by next to nothing, and Bi's in Bi₂Se₃ by over half.", "The line was fitted to shifts from −1.47 to +2.45 mm/s, so one outside that range may be further off."], "caution": "Some of these results are doubtful; see the notes after them.", "values": {"sites": {"Au1": {"isomer_shift_mm_per_s": null, "quadrupole_splitting_mm_per_s": -1.15, "Vzz_1e21_V_per_m2": -10.8, "asymmetry": 0, "Vzz_axis": "along c"}, "Au2": {"isomer_shift_mm_per_s": null, "quadrupole_splitting_mm_per_s": 0.06}}}, "structure": {"origin_choice": 2, "cell": {"a": 4.427, "c": 10.626}, "sites": [["La", "2c", 0.25, 0.25, 0.2448], ["Au", "2a", 0.75, 0.25, 0], ["Au", "2c", 0.25, 0.25, 0.6267], ["Ga", "2b", 0.75, 0.25, 0.5], ["Ge", "2c", 0.25, 0.25, 0.8634]], "relaxed_in": "r²SCAN", "starting_structure": "a calculated one from the Open Quantum Materials Database"}, "ground_state": {"method": "r²SCAN", "program": "dft", "energy_above_hull_meV_per_atom": 0, "magnetic_order": "none"}, "notes_on_the_results": {"notes": ["The parameters are for atoms at rest. Velocities are for the γ ray of 77.3 keV. The splitting has the sign of eQVzz, for the ground level's tabulated quadrupole moment Q of +547 mb (Stone, IAEA, INDC(NDS)-0833, 2021). A site's number counts its element's sites in the structure's order.", "At Au1 the isomer shift comes out as +2.14 mm/s.", "At Au2 the isomer shift comes out as +4.36 mm/s.", "At Au2, a coarser mesh of k-points changes the quadrupole splitting by 0.03 mm/s.", "So its gradient, in 10²¹ V/m², isn't given as a value: Vzz = +0.52 along c (towards a neighbouring Ge) and η = 0.", "By Löwdin's projections in the DFT code, Au1's d orbitals hold 9.60 electrons, and dxy + dx²−y² − (dxz + dyz)/2 − dz² is +0.04, with z along the axis of Vzz; Au2's d orbitals hold 9.51 electrons, and dxy + dx²−y² − (dxz + dyz)/2 − dz² is 0.00, with z along the axis of Vzz. These counts move charge from anions to cations, so they compare only between sites with like neighbours, and to about 0.03 electron. A positive imbalance makes Vzz more positive, but uneven p orbitals, which aren't counted, often outweigh it.", "The isomer shift is against a source in Pt, from the density at the nucleus by a straight line that is fitted to the measured shifts of 12 sites. It misses those by nearly a fifth of their range, so the shift isn't given as a value."]}, "run_times": {"this_property": ["r²SCAN single point with electric field gradients (10 atoms, 1,960 k-points): 1.8 min on 4 vCPUs (Intel Xeon).", "r²SCAN single point with electric field gradients on a coarser k-mesh as a check (10 atoms, 968 k-points): 31 s on 4 vCPUs (Intel Xeon).", "r²SCAN single point (10 atoms, 432 k-points): 32 s on 4 vCPUs (AMD EPYC).", "Together these used 11 vCPU-minutes."]}}